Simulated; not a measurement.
{"case": "Te in place of Si at the interface of PtSi(110) on Si(111)", "method": "The results below are calculated by density functional theory, and not measured. Each follows the name of its functional. The learned potential PET-MAD relaxed 291 starting structures. From its lowest, undistorted sites and displacements of the best, r²SCAN in our DFT code (PAW, 500 eV, Gaussian smearing of 0.1 eV) relaxed 31 to 0.02 eV/Å on a shifted 3×2 k-mesh, and gave the listed sites' values on 6×4. The slab has a dipole correction. Its two ends are held, at the distance that PET-MAD's relaxation or else the clean cell gave, unless r²SCAN's stress across it was over 0.3 GPa and so reset that. HSE06, also in our DFT code, ran on the whole cell at r²SCAN's structures. Its value is its difference from r²SCAN on 3×2, added to r²SCAN's. Taking that on 2×1 instead moves the energies and shifts that are given by up to 0.06 eV. For 5 of HSE06's sites our DFT code warned that a state with a gap or unpaired electrons might lie lower, which wasn't pursued. Band edges are the bulk crystal's in the same functional, placed in the cell by the potential at its atoms. For the lower density, only each region's lowest site, and any undistorted rival of a distorted one, were relaxed again by r²SCAN in a wider cell, with spin where they had it and values on 3×3. The meshes leave a change of under about 0.03 eV between the densities unresolved. A site has spin only where a moment is given. Nothing has spin–orbit coupling.", "check_against_measurements": "This method failed its check against measurements: r²SCAN missed 14 segregation and partition energies at silicides and germanides by 0.46 eV (root mean square), against 0.28 eV for guessing zero, though nearly all of those rest on one study each and about half weren't at equilibrium. Its shifts at the lowest site missed 22 measured changes in the effective barrier, mostly at unknown densities of dopant, by 0.26 eV, against 0.29 eV for guessing no change, and had the right sign for only 11 of the 15 that were 0.1 eV or more. No measurement tested the segregation energy from the semiconductor's interior, which site is lowest, the barriers themselves, or any value in HSE06 or at the lower density.", "numerical_checks": "In 24 cases at contacts, r²SCAN single points in VASP came within 0.08 eV of our DFT code's for one segregation energy each and any shift, and a finer k-mesh moved those by up to 0.04 eV. A longer search found no lower site for that energy but for a form of Se in Si that only a dense sheet can take. A slab thinner by a fifth moved four dopants' energies at one contact by up to 0.07 eV from the semiconductor's interior and 0.13 eV from the metal's.", "limits": "This is one ordered interface at 0 K, with one dopant atom in each cell. It has no steps, dislocations, vacancies, clusters or second phases, which can dominate a real sample, and nothing tests whether so much of the dopant would dissolve.", "interface": "Calculated figures here are r²SCAN's, unless another method is named. PtSi (MnP type, space group Pnma, with a = 5.61, b = 3.61 and c = 5.95 Å before straining) is laid with its (110) face on Si(111), and its [0 0 1] direction along the semiconductor's [1 0 −1]. The semiconductor has r²SCAN's own lattice, and the contact is strained to fit it, by −2.9% along that direction and −0.1% across it. That leaves it under a mean compression of 2.8 GPa, which a relaxed film lacks. That stress raises a dopant's energy inside the contact by about 0.09 eV for each 5 Å³ that it adds, and does the opposite for one that shrinks the crystal. This orientation was picked because it fits a small cell, and needn't be the one in which a real film grows. Inside the contact, atoms have relaxed 0.09 Å (root mean square) off the strained crystal's sites. The Si ends in a plane of 6 Si. The next plane has 6 Si, and the one over it 5 Pt. At the interface, 3 Si and 1 Pt lie off the contact's own sites, and are counted with it. The bonds from the semiconductor to the contact, up to 1.2 times the sum of the covalent radii, are 6 Si–Si of 2.29 to 2.46 Å. The contact lacks 1 Pt, whose site 3.7 Å over the boundary is empty. The slab has 29 Å of the semiconductor under 16 Å of the contact. The contact's far face is held on the strained crystal's sites, and is bare. Hydrogen closes every bond of the semiconductor's far face. The learned potential PET-MAD searched over where each crystal ends and how the two lie, with single atoms of Pt and Si added or removed, and r²SCAN relaxed 10 of its lowest structures. The lowest of those was taken. Short anneals with that potential then found no lower arrangement of the same atoms, and in r²SCAN another is only 0.17 eV higher. The search may have missed a lower structure, and kept only abrupt ones, so any mixing or further reaction of the two crystals is left out. The structure wasn't compared with a measured one.", "definitions": "The segregation energy is that of the cell with Te on the lowest site found at the interface, less that with it on the lowest found in one side's interior, both in place of Si. It is negative where the dopant prefers the interface, which reaches from about 4.6 Å under the boundary to 3.6 Å over it. The boundary is the height at which Si, below, meets PtSi. The energies in sites count from that lowest site at the interface. Every cell is neutral and has one dopant, so in an interior too the dopants form a sheet. Its carriers can pass to the other side, 1 to 2 nm away, so that reference isn't a bulk crystal's at a set Fermi level. The shift is the doped cell's barrier for electrons less the clean cell's, from the electrostatic potential at the deep atoms of each side, so that it includes any band bending in the first 1 to 2 nm. The barrier for holes changes by as much the other way. A barrier lies between the Fermi level and a band edge of bulk Si, and is negative where the Fermi level is in that band. Te was also tried in place of Pt or as an interstitial, with DFT only where the potential put that near the lowest. Sites that replace different atoms are compared at the chemical potentials that the crystals Si and PtSi set.", "warnings": ["Some of these results are doubtful; see the notes after them."], "dopant_density_in_1e14_per_cm2": 1.3, "segregation_energy_eV": {"from the interior of Si": {"r2SCAN": -2.06, "HSE06": -2.18}, "from the interior of PtSi": {"r2SCAN": -2.4, "HSE06": -2.4}}, "electron_barrier_shift_eV": {"r2SCAN": -0.06, "HSE06": -0.06}, "lowest_site_at_the_interface": {"relaxed_in": "r2SCAN", "place": "the first atomic layer of PtSi", "sort": "in place of Si", "height_over_the_boundary_A": 0.9, "neighbours": "3 Si at 2.52 to 2.93 Å and 2 Pt at 3.02 to 3.24 Å", "replaces_atom": 126, "moved_off_that_site_A": 0.7}, "partition_energy_eV": {"inside PtSi less inside Si": {"r2SCAN": 0.33, "HSE06": 0.22}}, "barriers_eV": {"r2SCAN": {"clean": {"for electrons": 0.39, "for holes": 0.38}, "doped": {"for electrons": 0.33, "for holes": 0.44}}, "HSE06": {"clean": {"for electrons": 0.56, "for holes": 0.59}, "doped": {"for electrons": 0.5, "for holes": 0.65}}}, "at_a_lower_density_in_r2SCAN": {"dopant_density_in_1e14_per_cm2": 0.65, "segregation_energy_eV": {"from the interior of Si": -2.01, "from the interior of PtSi": -2.46}, "electron_barrier_shift_eV": -0.08, "neighbours_at_the_interface": "3 Si at 2.52 to 2.91 Å and 2 Pt at 2.85 to 3.19 Å"}, "sites": [{"relaxed_in": "r2SCAN", "place": "the interior of Si", "sort": "in place of Si", "height_over_the_boundary_A": -14.5, "neighbours": "4 Si at 2.64 to 2.69 Å", "replaces_atom": 52, "counts_as_the_interface": false, "energy_eV": {"r2SCAN": 2.06, "HSE06": 2.18}, "raises_the_upper_ends_levels_against_the_lowers_by_eV": {"r2SCAN": 0.42}}, {"relaxed_in": "r2SCAN", "place": "the sixth atomic layer of Si", "sort": "in place of Si", "height_over_the_boundary_A": -8.2, "neighbours": "4 Si at 2.65 to 2.69 Å", "replaces_atom": 89, "counts_as_the_interface": false, "energy_eV": {"r2SCAN": 1.97}, "raises_the_upper_ends_levels_against_the_lowers_by_eV": {"r2SCAN": 0.38}}, {"relaxed_in": "r2SCAN", "place": "the third atomic layer of Si", "sort": "in place of Si", "height_over_the_boundary_A": -4.1, "neighbours": "4 Si at 2.64 to 2.90 Å", "replaces_atom": 114, "counts_as_the_interface": true, "energy_eV": {"r2SCAN": 1.7, "HSE06": 1.76}, "electron_barrier_shift_eV": {"r2SCAN": -0.37, "HSE06": -0.53}}, {"relaxed_in": "r2SCAN", "place": "the first atomic layer of Si", "sort": "in place of Si", "height_over_the_boundary_A": -1.1, "neighbours": "4 Si at 2.58 to 3.08 Å", "replaces_atom": 125, "counts_as_the_interface": true, "energy_eV": {"r2SCAN": 0.81}, "electron_barrier_shift_eV": {"r2SCAN": -0.37}}, {"relaxed_in": "r2SCAN", "place": "the first atomic layer of PtSi", "sort": "in place of Si", "height_over_the_boundary_A": 0.9, "neighbours": "3 Si at 2.52 to 2.93 Å and 2 Pt at 3.02 to 3.24 Å", "replaces_atom": 126, "moved_off_that_site_A": 0.7, "counts_as_the_interface": true, "energy_eV": {"r2SCAN": 0.0, "HSE06": 0.0}, "electron_barrier_shift_eV": {"r2SCAN": -0.06, "HSE06": -0.06}}, {"relaxed_in": "r2SCAN", "place": "the first atomic layer of PtSi", "sort": "in place of Si", "height_over_the_boundary_A": 0.9, "neighbours": "1 Si at 2.54 Å and 3 Pt at 2.65 to 2.89 Å", "replaces_atom": 129, "moved_off_that_site_A": 0.6, "counts_as_the_interface": true, "energy_eV": {"r2SCAN": 0.85}, "electron_barrier_shift_eV": {"r2SCAN": -0.1}}, {"relaxed_in": "r2SCAN", "place": "the first atomic layer of PtSi", "sort": "in place of Si", "height_over_the_boundary_A": 1.0, "neighbours": "1 Si at 2.55 Å and 3 Pt at 2.77 to 2.96 Å", "replaces_atom": 117, "moved_off_that_site_A": 0.9, "counts_as_the_interface": true, "energy_eV": {"r2SCAN": 0.13, "HSE06": 0.12}, "electron_barrier_shift_eV": {"r2SCAN": -0.02, "HSE06": -0.02}}, {"relaxed_in": "r2SCAN", "place": "the interior of PtSi", "sort": "in place of Si", "height_over_the_boundary_A": 7.3, "neighbours": "6 Pt at 2.63 to 2.93 Å and 1 Si at 2.92 Å", "replaces_atom": 145, "counts_as_the_interface": false, "energy_eV": {"r2SCAN": 2.4, "HSE06": 2.4}}, {"relaxed_in": "r2SCAN", "place": "the interior of PtSi", "sort": "in place of Si", "height_over_the_boundary_A": 7.4, "neighbours": "6 Pt at 2.63 to 2.90 Å", "replaces_atom": 160, "counts_as_the_interface": false, "energy_eV": {"r2SCAN": 2.49}}], "change_in_an_electrons_potential_energy": {"about": "In r²SCAN, with the dopant on that lowest site: the median over the other atoms in slices of 4 Å, against the deep atoms of Si.", "height_over_the_boundary_A": [-30, -27, -23, -18, -14, -10, -6, -2, 2, 6, 10, 14, 16], "eV": [0.0, 0.0, 0.0, 0.0, 0.0, 0.0, 0.0, -0.03, 0.09, 0.09, 0.06, 0.06, 0.06]}, "structures": {"about": "Cartesian positions in Å, both relaxed in r²SCAN. The doped one has the lowest site at the interface, and began from PET-MAD's relaxed structure. Atoms count from 1.", "cell": [[0.0, 6.6678, 0.0], [-11.5489, 0.0, 0.0], [0.0, 0.0, 61.2814]], "boundary_z": 38.18, "held_atoms": [1, 2, 8, 9, 15, 16, 22, 23, 29, 30, 36, 37, 43, 44, 45, 46, 47, 48, 179, 180, 181, 182, 183, 184, 185, 203, 204, 205, 206, 207, 208, 209], "clean": ["Si -3.852 2.207 7.995", "Si -1.927 3.318 8.755", "Si -1.927 3.312 11.110", "Si -0.002 4.423 11.896", "Si -0.003 4.419 14.253", "Si -9.627 5.529 15.039", "Si -9.627 5.525 17.397", "Si -5.777 5.540 7.995", "Si -3.852 6.652 8.755", "Si -3.852 6.646 11.109", "Si -1.927 1.089 11.896", "Si -1.927 1.085 14.253", "Si -0.003 2.195 15.039", "Si -0.003 2.191 17.397", "Si -0.002 2.207 7.995", "Si -9.627 3.318 8.755", "Si -9.627 3.312 11.110", "Si -7.702 4.423 11.896", "Si -7.702 4.419 14.253", "Si -5.777 5.529 15.039", "Si -5.777 5.525 17.396", "Si -1.927 5.540 7.995", "Si -0.002 6.652 8.755", "Si -0.002 6.646 11.110", "Si -9.627 1.089 11.896", "Si -9.627 1.085 14.253", "Si -7.702 2.195 15.039", "Si -7.702 2.191 17.397", "Si -7.702 2.207 7.995", "Si -5.777 3.318 8.755", "Si -5.777 3.312 11.109", "Si -3.852 4.423 11.896", "Si -3.852 4.419 14.253", "Si -1.927 5.529 15.039", "Si -1.928 5.524 17.397", "Si -9.627 5.540 7.995", "Si -7.702 6.652 8.755", "Si -7.702 6.646 11.109", "Si -5.777 1.089 11.896", "Si -5.777 1.085 14.253", "Si -3.852 2.195 15.040", "Si -3.852 2.191 17.397", "H -3.852 2.207 6.500", "H -5.777 5.540 6.500", "H -0.002 2.207 6.500", "H -1.927 5.540 6.500", "H -7.702 2.207 6.500", "H -9.627 5.540 6.500", "Si -7.702 6.635 18.183", "Si -7.702 6.631 20.540", "Si -5.777 1.074 21.326", "Si -5.777 1.070 23.684", "Si -3.851 2.179 24.472", "Si -3.851 2.175 26.831", "Si -1.925 3.284 27.621", "Si -1.924 3.279 29.981", "Si 0.004 4.394 30.771", "Si -11.539 4.393 33.133", "Si -9.615 5.519 33.952", "Si -9.627 3.301 18.183", "Si -9.627 3.297 20.540", "Si -7.703 4.408 21.327", "Si -7.704 4.404 23.685", "Si -5.777 5.514 24.467", "Si -5.777 5.509 26.823", "Si -3.851 6.616 27.610", "Si -3.850 6.608 29.966", "Si -1.942 1.057 30.776", "Si -1.953 1.049 33.141", "Si 0.000 2.147 33.860", "Si -3.852 6.635 18.182", "Si -3.853 6.630 20.540", "Si -1.928 1.072 21.326", "Si -1.929 1.067 23.684", "Si -0.005 2.177 24.469", "Si -0.006 2.171 26.826", "Si -9.632 3.282 27.608", "Si -9.634 3.276 29.962", "Si -7.717 4.388 30.742", "Si -7.726 4.386 33.095", "Si -5.800 5.490 33.830", "Si -5.777 3.302 18.183", "Si -5.777 3.298 20.541", "Si -3.852 4.407 21.327", "Si -3.851 4.403 23.685", "Si -1.926 5.512 24.473", "Si -1.924 5.507 26.831", "Si -0.005 6.621 27.628", "Si -0.005 6.619 29.991", "Si -9.616 1.056 30.761", "Si -9.601 1.056 33.121", "Si -7.660 2.169 33.891", "Si -0.003 6.635 18.183", "Si -0.003 6.630 20.540", "Si -9.628 1.073 21.326", "Si -9.628 1.068 23.683", "Si -7.704 2.179 24.467", "Si -7.705 2.174 26.823", "Si -5.781 3.285 27.606", "Si -5.785 3.281 29.960", "Si -3.858 4.380 30.748", "Si -3.864 4.368 33.101", "Si -1.943 5.473 33.883", "Si -1.927 3.301 18.183", "Si -1.927 3.296 20.541", "Si -0.003 4.407 21.327", "Si -0.002 4.402 23.685", "Si -9.629 5.514 24.474", "Si -9.629 5.510 26.834", "Si -7.700 6.620 27.612", "Si -7.696 6.616 29.969", "Si -5.766 1.061 30.747", "Si -5.752 1.060 33.101", "Si -3.867 2.178 33.982", "Si -9.608 5.521 36.344", "Si -7.639 -0.007 37.115", "Si -6.951 -0.052 39.418", "Si -0.013 2.095 36.195", "Si -9.594 3.217 36.851", "Si -9.608 3.187 39.135", "Si -5.817 5.487 36.163", "Si -3.903 6.565 36.942", "Si -4.335 6.084 39.184", "Si -7.605 2.176 36.253", "Si -5.792 3.370 37.217", "Si -5.982 4.201 39.527", "Si -1.959 5.430 36.228", "Si -0.075 6.554 37.040", "Si -0.489 6.509 39.362", "Si -3.883 2.185 36.387", "Si -1.878 3.214 37.075", "Si -1.465 3.092 39.383", "Pt -2.300 5.265 40.411", "Pt -11.103 1.701 40.481", "Pt -11.180 4.496 40.274", "Pt -1.723 0.755 42.190", "Si -10.027 6.392 41.382", "Si -0.925 4.777 42.452", "Si -3.075 2.366 40.935", "Pt -2.536 3.163 43.430", "Pt -11.073 6.275 43.600", "Pt -10.482 2.125 44.845", "Pt -1.793 5.397 45.136", "Si -9.821 4.526 44.544", "Si -1.192 2.918 45.481", "Si -3.062 0.546 44.104", "Si -0.095 2.467 42.759", "Pt -8.281 4.800 40.372", "Pt -5.227 1.336 40.470", "Pt -4.718 3.984 41.656", "Pt -7.609 0.552 41.910", "Si -3.901 6.458 41.647", "Si -6.941 4.788 42.402", "Si -8.968 2.427 41.285", "Pt -8.206 3.086 43.467", "Pt -5.358 6.225 43.523", "Pt -4.724 2.067 44.913", "Pt -7.555 5.384 45.150", "Si -4.067 4.538 44.557", "Si -6.956 2.919 45.561", "Si -8.841 0.473 44.016", "Si -5.951 2.148 42.805", "Pt -2.478 1.158 46.547", "Pt -11.125 4.328 46.629", "Pt -10.481 0.140 48.031", "Pt -1.800 3.454 48.199", "Si -9.838 2.607 47.628", "Si -1.174 0.973 48.625", "Si -3.079 5.241 47.151", "Si -0.178 0.328 45.985", "Pt -2.472 5.855 49.625", "Pt -11.104 2.452 49.676", "Pt -10.495 4.821 51.179", "Pt -1.780 1.503 51.172", "Si -9.821 0.681 50.695", "Si -1.231 5.729 51.818", "Si -3.085 3.313 50.243", "Si -0.193 5.005 49.117", "Pt -2.461 3.920 52.719", "Pt -11.122 0.528 52.673", "Pt -10.461 2.881 54.221", "Pt -1.799 6.273 54.267", "Si -9.849 5.413 53.706", "Si -1.187 3.741 54.781", "Si -3.072 1.388 53.234", "Si -0.204 3.002 52.306", "Pt -8.269 1.156 46.547", "Pt -5.337 4.373 46.639", "Pt -4.711 0.131 48.035", "Pt -7.574 3.476 48.182", "Si -4.054 2.616 47.614", "Si -6.973 0.978 48.618", "Si -8.885 5.240 47.133", "Si -5.983 0.302 45.994", "Pt -8.251 5.853 49.632", "Pt -5.331 2.438 49.654", "Pt -4.718 4.812 51.173", "Pt -7.555 1.508 51.166", "Si -4.046 0.677 50.688", "Si -7.005 5.729 51.817", "Si -8.861 3.320 50.239", "Si -5.976 5.006 49.134", "Pt -8.235 3.920 52.719", "Pt -5.348 0.528 52.673", "Pt -4.686 2.881 54.221", "Pt -7.574 6.273 54.267", "Si -4.074 5.413 53.706", "Si -6.962 3.741 54.781", "Si -8.847 1.388 53.234", "Si -5.978 3.001 52.304"], "doped": ["Si -3.852 2.207 7.792", "Si -1.927 3.318 8.551", "Si -1.927 3.300 10.906", "Si -0.002 4.409 11.693", "Si -0.002 4.395 14.050", "Si -9.626 5.504 14.836", "Si -9.626 5.490 17.194", "Si -5.777 5.540 7.792", "Si -3.852 6.652 8.551", "Si -3.852 6.634 10.906", "Si -1.927 1.075 11.693", "Si -1.927 1.061 14.050", "Si -0.002 2.170 14.836", "Si -0.002 2.155 17.194", "Si -0.002 2.207 7.792", "Si -9.626 3.318 8.551", "Si -9.626 3.300 10.906", "Si -7.701 4.409 11.693", "Si -7.701 4.395 14.050", "Si -5.776 5.504 14.836", "Si -5.776 5.490 17.193", "Si -1.927 5.540 7.792", "Si -0.002 6.652 8.551", "Si -0.002 6.634 10.906", "Si -9.626 1.075 11.693", "Si -9.626 1.061 14.050", "Si -7.701 2.170 14.836", "Si -7.701 2.156 17.194", "Si -7.702 2.207 7.792", "Si -5.777 3.318 8.551", "Si -5.777 3.300 10.906", "Si -3.852 4.409 11.693", "Si -3.852 4.395 14.050", "Si -1.927 5.504 14.836", "Si -1.927 5.489 17.194", "Si -9.626 5.540 7.792", "Si -7.702 6.652 8.551", "Si -7.701 6.634 10.906", "Si -5.777 1.075 11.693", "Si -5.776 1.061 14.050", "Si -3.851 2.170 14.836", "Si -3.851 2.156 17.194", "H -3.852 2.207 6.297", "H -5.777 5.540 6.297", "H -0.002 2.207 6.297", "H -1.927 5.540 6.297", "H -7.701 2.207 6.297", "H -9.626 5.540 6.297", "Si -7.701 6.598 17.980", "Si -7.700 6.584 20.338", "Si -5.775 1.026 21.123", "Si -5.775 1.013 23.481", "Si -3.850 2.121 24.271", "Si -3.850 2.108 26.631", "Si -1.921 3.213 27.418", "Si -1.916 3.196 29.779", "Si 0.010 4.303 30.578", "Si -11.531 4.286 32.945", "Si -9.629 5.422 33.784", "Si -9.626 3.264 17.980", "Si -9.625 3.250 20.338", "Si -7.700 4.359 21.124", "Si -7.700 4.345 23.482", "Si -5.776 5.457 24.265", "Si -5.775 5.446 26.622", "Si -3.846 6.549 27.411", "Si -3.843 6.535 29.768", "Si -1.915 0.968 30.562", "Si -1.905 0.945 32.922", "Si 0.005 2.060 33.741", "Si -3.851 6.598 17.980", "Si -3.851 6.584 20.337", "Si -1.927 1.025 21.124", "Si -1.927 1.010 23.482", "Si -0.002 2.117 24.267", "Si -0.002 2.100 26.624", "Si -9.629 3.209 27.408", "Si -9.633 3.190 29.764", "Si -7.722 4.304 30.557", "Si -7.737 4.291 32.918", "Si -5.798 5.437 33.570", "Si -5.776 3.265 17.979", "Si -5.776 3.251 20.337", "Si -3.851 4.359 21.124", "Si -3.851 4.345 23.482", "Si -1.925 5.452 24.268", "Si -1.923 5.436 26.626", "Si 0.001 6.543 27.415", "Si 0.004 6.523 29.774", "Si -9.628 0.969 30.566", "Si -9.629 0.953 32.929", "Si -7.697 2.054 33.697", "Si -0.002 6.598 17.980", "Si -0.002 6.583 20.338", "Si -9.626 1.024 21.123", "Si -9.626 1.009 23.481", "Si -7.701 2.119 24.267", "Si -7.702 2.104 26.624", "Si -5.780 3.223 27.403", "Si -5.784 3.217 29.756", "Si -3.848 4.305 30.544", "Si -3.848 4.288 32.898", "Si -1.921 5.376 33.696", "Si -1.926 3.264 17.980", "Si -1.926 3.250 20.338", "Si -0.001 4.358 21.124", "Si -0.001 4.343 23.482", "Si -9.625 5.452 24.268", "Si -9.624 5.436 26.626", "Si -7.702 6.548 27.416", "Si -7.702 6.534 29.777", "Si -5.769 0.996 30.525", "Si -5.761 1.000 32.869", "Si -3.820 2.066 33.703", "Si -9.639 5.416 36.184", "Si -7.662 -0.182 36.987", "Si -7.142 -0.340 39.381", "Si -0.011 2.018 36.111", "Si -9.590 3.140 36.810", "Si -9.643 3.212 39.130", "Si -5.832 5.448 35.882", "Si -3.886 6.441 36.714", "Si -4.089 6.042 39.000", "Si -7.681 2.007 36.063", "Si -5.752 3.226 36.571", "Te -5.696 3.804 39.028", "Si -1.932 5.323 36.050", "Si -0.090 6.469 36.948", "Si -0.522 6.486 39.298", "Si -3.791 2.042 36.074", "Si -1.896 3.133 36.984", "Si -1.602 3.070 39.363", "Pt -2.325 5.273 40.425", "Pt -11.183 1.700 40.441", "Pt -11.292 4.456 40.226", "Pt -1.797 0.810 42.159", "Si -10.188 6.396 41.359", "Si -0.939 4.801 42.460", "Si -3.279 2.349 40.913", "Pt -2.421 3.130 43.604", "Pt -11.111 6.335 43.587", "Pt -10.454 2.168 44.841", "Pt -1.800 5.465 45.131", "Si -9.838 4.580 44.520", "Si -1.149 2.912 45.589", "Si -3.059 0.599 44.118", "Si -0.119 2.483 42.762", "Pt -8.521 4.859 40.706", "Pt -5.302 1.047 40.185", "Pt -4.545 4.043 42.053", "Pt -7.573 0.633 41.942", "Si -3.963 6.474 41.613", "Si -6.828 4.830 42.380", "Si -8.971 2.385 41.191", "Pt -8.234 3.185 43.386", "Pt -5.356 6.368 43.570", "Pt -4.730 2.087 44.991", "Pt -7.576 5.430 45.126", "Si -4.059 4.580 44.541", "Si -6.993 2.959 45.482", "Si -8.852 0.531 43.987", "Si -5.938 2.195 42.779", "Pt -2.474 1.148 46.621", "Pt -11.123 4.388 46.636", "Pt -10.473 0.166 48.045", "Pt -1.805 3.487 48.179", "Si -9.837 2.642 47.604", "Si -1.176 0.969 48.662", "Si -3.090 5.262 47.140", "Si -0.162 0.363 45.989", "Pt -2.477 5.852 49.667", "Pt -11.105 2.468 49.659", "Pt -10.495 4.820 51.174", "Pt -1.780 1.523 51.167", "Si -9.821 0.699 50.693", "Si -1.230 5.732 51.829", "Si -3.091 3.326 50.233", "Si -0.201 5.024 49.121", "Pt -2.461 3.920 52.719", "Pt -11.122 0.528 52.674", "Pt -10.461 2.881 54.221", "Pt -1.799 6.273 54.267", "Si -9.849 5.413 53.706", "Si -1.187 3.741 54.781", "Si -3.072 1.388 53.234", "Si -0.202 3.013 52.305", "Pt -8.261 1.194 46.531", "Pt -5.358 4.391 46.602", "Pt -4.710 0.108 48.090", "Pt -7.581 3.488 48.169", "Si -4.072 2.633 47.595", "Si -6.972 0.991 48.609", "Si -8.872 5.277 47.127", "Si -5.985 0.304 46.046", "Pt -8.257 5.871 49.630", "Pt -5.339 2.470 49.630", "Pt -4.726 4.805 51.194", "Pt -7.552 1.519 51.163", "Si -4.055 0.701 50.686", "Si -7.010 5.734 51.813", "Si -8.855 3.334 50.232", "Si -5.993 5.002 49.152", "Pt -8.235 3.920 52.719", "Pt -5.348 0.528 52.674", "Pt -4.686 2.881 54.221", "Pt -7.573 6.273 54.267", "Si -4.074 5.413 53.706", "Si -6.962 3.741 54.781", "Si -8.847 1.388 53.234", "Si -5.984 3.001 52.314"]}, "notes_on_the_results": {"warnings": ["On some of the other sites r²SCAN's Fermi level reaches a band edge, which limits their shifts."]}, "run_times": ["r²SCAN relaxation in our DFT code, 42 runs (210 to 211 atoms): 162 to 704 s each on 16 vCPUs (AMD EPYC, Intel Xeon).", "search of the dopant's sites with the learned potential PET-MAD (210 atoms): 1,248 s on 16 vCPUs (AMD EPYC).", "r²SCAN single point in our DFT code, 27 runs (2 to 210 atoms): 3 to 847 s each on 16 vCPUs (AMD EPYC).", "HSE06 single point in our DFT code, 6 runs (210 atoms): 339 to 411 s each on 32 vCPUs (AMD EPYC).", "HSE06 single point in our DFT code, 6 runs (210 atoms): 168 to 289 s each on 16 vCPUs (AMD EPYC).", "r²SCAN relaxation in our DFT code, 5 runs (420 atoms): 628 to 817 s each on 32 vCPUs (AMD EPYC).", "r²SCAN single point in our DFT code, 5 runs (420 atoms): 412 to 682 s each on 32 vCPUs (AMD EPYC).", "r²SCAN band edges of a bulk crystal in our DFT code, 2 runs (2 atoms): 5 s each on 16 vCPUs (AMD EPYC).", "HSE06 band edges of a bulk crystal in our DFT code (2 atoms): 7 s on 16 vCPUs (AMD EPYC)."]}